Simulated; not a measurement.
{"formula": "Fe3AuN", "space_group": "Pm-3m", "property": "magnetocrystalline anisotropy and orbital moments", "method": {"name": "r²SCAN with spin–orbit coupling, by second variation with a local stand-in for r²SCAN's exchange–correlation kernel in the spins' response", "program": "dft", "known_error": "We haven't tested its orbital moments against measurements."}, "notes": ["Orbital moments are means over a site's atoms, within atomic spheres, in second variation, and positive where parallel to the atom's spin.", "The finest k-mesh has 686 points, with 45 empty bands and a smearing of 0.1 eV.", "The remaining notes are on the crystal's structure and ground state.", "r²SCAN can give a metal moments that are too large, or that the real one lacks, and can choose the wrong order."], "values": {"anisotropy_constant_MJ_per_m3": null, "spin_magnetisation_T": 1.63, "orbital_moments_μB": {"spins along a": {"Fe": 0.044, "Au": 0.063, "N": 0.003}}}, "structure": {"cell": {"a": 3.881}, "sites": [["Fe", "3c", 0, 0.5, 0.5], ["Au", "1a", 0, 0, 0], ["N", "1b", 0.5, 0.5, 0.5]], "relaxed_in": "r²SCAN", "starting_structure": "a calculated one, made by putting other elements into a structure from the Materials Project or the Crystallography Open Database and relaxing it with the learned potential PET-OMat"}, "ground_state": {"method": "r²SCAN", "program": "dft", "energy_above_hull_meV_per_atom": 0, "magnetic_order": "ferromagnetic"}, "notes_on_the_results": {"notes": ["Spin–orbit coupling is added to the collinear state by second variation. In r²SCAN the spin moments within atomic spheres are Fe 2.59, Au 0.08, N 0.04 μB.", "The crystal and its order are cubic, so to second order in the coupling no direction is favoured. The fourth-order constant that is left isn't calculated. In a metal it is usually some hundredths of a MJ/m³, but can be much more where an atom has a large orbital moment."]}, "run_times": {"this_property": ["r²SCAN single point with force-theorem magnetic anisotropy (5 atoms, 686 k-points, spin-polarised): 20 s on 4 vCPUs (AMD EPYC)."]}}